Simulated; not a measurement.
{"formula": "Co7Ni", "space_group": "Fm-3m", "property": "surface energy and work function", "of": {"face": "(1 1 0)", "termination": "half a plane of Co, with Co3Ni at 1.24 Å beneath it as cut"}, "method": {"name": "r²SCAN on a slab", "program": "dft", "known_error": "In our r²SCAN tests on four faces of Fe and Ni, work functions were 0.25 to 1.0 eV too low, and Fe's mean surface energy matched measurement; other magnets' are untested."}, "notes": ["The slab was started in the crystal's magnetic order, and no other was tried at the face.", "The surface stress is rough: in our test on one face of a metal, it went from 0.8 to 1.9 N/m with the mesh and the thickness.", "The moments are sizes, for each element's outermost atoms, however deep those lie. Each is within a sphere whose radius is about 0.4 of its atom's shortest bond, so a change in that bond at the face changes the value by that alone.", "The cut leaves half of one plane on each side, and a face that ends in a whole plane can have very different values.", "The cut breaks 51.8 Co–Co (2.48 Å) and 17.3 Co–Ni (2.48 Å) bonds per nm², for the two new faces together.", "The slab is bare and stoichiometric. A learned potential (PET-OMat) chose its cut and starting positions, from which r²SCAN relaxed it. A reconstruction may have been missed, and no other thickness was tried.", "The remaining notes are on the crystal's structure and ground state.", "r²SCAN puts the magnetic metals Cr, Fe and Co too low in energy beside many of their compounds, so one that has been made can seem unstable, most of all where that element is among its competing phases.", "r²SCAN can give a metal moments that are too large, or that the real one lacks, and can choose the wrong order."], "values": {"surface_energy_J_per_m2": 2.72, "work_function_eV": 4.59, "tensile_surface_stress_averaged_over_directions_N_per_m": 2.3, "outer_atoms_move_out_from_slab_middle_A": {"Co": -0.18}, "moment_within_spheres_of_topmost_atoms_μB": {"Co": 2.05, "Ni": 0.83}, "their_moment_within_spheres_in_the_crystal_μB": {"Co": 1.99, "Ni": 0.74}}, "structure": {"cell": {"a": 7.009}, "sites": [["Co", "4a", 0, 0, 0], ["Co", "24d", 0, 0.25, 0.25], ["Ni", "4b", 0.5, 0.5, 0.5]], "relaxed_in": "r²SCAN", "starting_structure": "a calculated one from the Alexandria database", "slab": {"atoms": 40, "thickness_A": 12.4, "surface_cell": {"a": 4.96, "b": 7.01, "gamma": 90.0}}}, "ground_state": {"method": "r²SCAN", "program": "dft", "energy_above_hull_meV_per_atom": 17, "magnetic_order": "ferromagnetic"}, "notes_on_the_results": {"notes": ["Another cut of this face gives 2.66 J/m², as the mean of its two sides."]}, "run_times": {"this_property": ["The learned potential PET-OMat, first guess at the structure, which DFT may not use (8 atoms): 8 s on 4 vCPUs (Intel Xeon).", "The learned potential PET-OMat, screening and relaxations of candidate slabs, 3 runs (at most 96 atoms): from 23 s (1 face) to 40 s (7 faces) on 16 vCPUs (Intel Xeon), summing to 94 s.", "r²SCAN relaxation in a fixed cell, 4 runs (spin-polarised, cell with vacuum): from 49 s (24 atoms, 64 k-points, 4 steps) to 3.9 min (40 atoms, 48 k-points, 5 steps) on 16 vCPUs (Intel Xeon), summing to 9.8 min.", "r²SCAN single point, 4 runs (spin-polarised, cell with vacuum): from 64 s (24 atoms, 121 k-points) to 3.2 min (40 atoms, 88 k-points) on 16 vCPUs, summing to 7.3 min.", "r²SCAN single point, 3 runs (8 atoms, spin-polarised): from 2.9 min (2,299 k-points) to 6.2 min (2,376 k-points) on 4 vCPUs (Intel Xeon), summing to 12 min.", "Together these used 5.8 vCPU-hours.", "These runs were for 4 cuts of its faces together."]}}